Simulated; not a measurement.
{"formula": "C10H8BrNO3", "space_group": "P2_1", "property": "Bader charges", "method": {"name": "r²SCAN+rVV10, with Bader's analysis of the density", "program": "our DFT code", "known_error": "In our tests on over 100 crystals, our DFT code's and VASP's mean charges of an element differed by 0.01 e in the median, and by about 0.3 e at most, in perchlorates, where our DFT code's match a calculation with all the electrons."}, "notes": ["Sites are numbered by element in the order of the structure's list, and are given only where an element's atoms differ by 0.05 e or more.", "A Bader charge is not an oxidation state: in a salt it's usually smaller, and in an alloy it also counts how the atoms share the space.", "Our own script averages the atoms' charges, and gives any maximum of the density on a bond between two like atoms of a non-metal or metalloid to those atoms.", "The remaining notes are on the crystal's structure and ground state.", "In a crystal of molecules, the gap in r²SCAN+rVV10 was typically 35 to 45% narrower than by G₀W₀ in our tests."], "values": {"mean_charges_e": {"C": 0.27, "H": 0.11, "O": -0.98, "N": -0.66, "Br": -0.01}, "charges_of_unlike_sites_e": {"C1": 0.51, "C2": 0.47, "C3": -0.01, "C4": 0.46, "C5": 0.42, "C6": 0.98, "C7": -0.07, "C8": 0.01, "C9": -0.05, "C10": 0.03, "H1": 0.11, "H2": 0.16, "H3": 0.07, "H4": 0.12, "H5": 0.07, "H6": 0.12, "H7": 0.11, "H8": 0.11, "O1": -0.6, "O2": -1.14, "O3": -1.21}, "mean_basin_volumes_Å3": {"C": 9.7, "H": 5.9, "O": 15.8, "N": 9.2, "Br": 34.0}}, "structure": {"cell": {"a": 6.973, "b": 6.855, "c": 9.949, "beta": 97.09}, "sites": [["C", "2a", 0.1453, 0, 0.3534], ["C", "2a", 0.178, 0.9344, 0.588], ["C", "2a", 0.1795, 0.8116, 0.3232], ["C", "2a", 0.2222, 0.0581, 0.9507], ["C", "2a", 0.2317, 0.0499, 0.7143], ["C", "2a", 0.2586, 0.6785, 0.4272], ["C", "2a", 0.2888, 0.2476, 0.9555], ["C", "2a", 0.302, 0.2387, 0.7186], ["C", "2a", 0.3156, 0.7696, 0.5642], ["C", "2a", 0.3335, 0.3413, 0.8396], ["H", "2a", 0.0329, 0.8742, 0.5912], ["H", "2a", 0.0979, 0.1101, 0.2781], ["H", "2a", 0.1533, 0.7618, 0.2193], ["H", "2a", 0.1877, 0.9756, 0.0369], ["H", "2a", 0.3126, 0.6615, 0.6441], ["H", "2a", 0.3256, 0.3071, 0.6237], ["H", "2a", 0.3833, 0.491, 0.8436], ["H", "2a", 0.4637, 0.8247, 0.5671], ["O", "2a", 0.1444, 0.7792, 0.8293], ["O", "2a", 0.1608, 0.0742, 0.4779], ["O", "2a", 0.2888, 0.5044, 0.4067], ["N", "2a", 0.198, 0.9585, 0.8314], ["Br", "2a", 0.3142, 0.3751, 0.125]], "relaxed_in": "r²SCAN+rVV10", "starting_structure": "a measured one from the Crystallography Open Database"}, "ground_state": {"method": "r²SCAN+rVV10", "program": "our DFT code", "energy_above_hull_meV_per_atom": 392, "magnetic_order": "none"}, "run_times": {"this_property": ["Our DFT code, r²SCAN+rVV10 single point with Bader charges (46 atoms, 90 k-points): 32 s on 16 vCPUs (AMD EPYC)."]}}